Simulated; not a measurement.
{"formula": "MnPt3Zn", "space_group": "C2/c", "property": "relaxed structure and formation energy", "method": {"name": "r²SCAN", "program": "our DFT code", "known_error": "On magnetic metals in our tests, it missed measured formation enthalpies by 0.08 eV per atom and volumes by 2% on average. Its competing phases and elements may have used any of our builds. Put on one zero, their energies agreed within 0.13 meV per atom in nine of ten, but about one magnetic run in fifty ended in another state."}, "notes": ["A learned potential took the relaxation's first steps, and DFT finished it. No distortion of lower symmetry was looked for, except any that an order of spins or orbitals brings, so the crystal may be unstable against one.", "The values with spin–orbit coupling rest on a further run, with no atom moved and the spins started along c. All the others leave it out. In our tests on six compounds, our DFT code and VASP differed by 0.01 eV per atom on average in the coupling's effect on the formation energy.", "The hull is built from a list of measured and predicted phases of these elements, in the same method. Most of those were relaxed by a learned potential and then loosely by DFT, which in a few left the potential's cell as it was.", "In our tests the cohesive energies of 22 transition metals missed by 0.4 eV per atom on average, and a compound carries its elements' errors in proportion.", "The states at the Fermi level are averaged over about 0.1 eV.", "A label such as Pt1 counts that element's sites, in the structure's order.", "The formation energy is relative to antiferromagnetic δ-Mn (lower in r²SCAN than its usual form), fcc Pt and hcp Zn.", "Our list of phases has no other structure of this formula, so none was compared.", "r²SCAN can give a metal moments that are too large, or that the real one lacks, and can choose the wrong order."], "caution": "Some of these results are doubtful; see the notes after them.", "structure": {"cell": {"a": 4.629, "b": 14.251, "c": 4.632, "beta": 105.61}, "sites": [["Mn", "4e", 0, 0.1486, 0.25], ["Pt", "4e", 0, 0.5572, 0.25], ["Pt", "4e", 0, 0.7499, 0.25], ["Pt", "4e", 0, 0.9431, 0.25], ["Zn", "4e", 0, 0.3521, 0.25]], "relaxed_in": "r²SCAN", "before_relaxation": {"source": "a calculated one from the Alexandria database", "space_group": "C2/c", "cell": {"a": 4.642, "b": 14.428, "c": 4.642, "beta": 105.3}, "sites": [["Mn", "4e", 0, 0.1486, 0.25], ["Pt", "4e", 0, 0.5573, 0.25], ["Pt", "4e", 0, 0.7505, 0.25], ["Pt", "4e", 0, 0.9439, 0.25], ["Zn", "4e", 0, 0.3509, 0.25]]}}, "values": {"formation_energy_eV_per_atom": -0.538, "energy_above_hull_meV_per_atom": 74, "cohesive_energy_eV_per_atom": 4.89, "band_gap_eV": 0.0, "states_at_fermi_level_per_eV_per_atom": 0.46, "unenhanced_sommerfeld_coefficient_mJ_per_K2_per_mol_of_atoms": 1.09, "density_g_per_cm3": 15.92, "volume_Å3_per_atom": 14.72, "magnetic_order": "antiferromagnetic", "kind_of_order_is_decided_in_this_method": true, "net_moment_μB_per_formula_unit": 0.0, "formation_energy_with_spin_orbit_eV_per_atom": -0.512, "band_gap_with_spin_orbit_eV": 0.0, "states_at_fermi_level_with_spin_orbit_per_eV_per_atom": 0.46, "dimensions_of_bonding": 3, "is_polar": false, "nearest_neighbours_Å": {"Pt–Zn": 2.65, "Mn–Pt": 2.66}, "neighbours": {"Mn": "9 Pt (4 at 2.66, 4 at 2.73 and 1 at 2.93 Å) and 3 Zn (2 at 2.80 and 1 at 2.90 Å) [cuboctahedron]", "Pt1": "3 Zn (2 at 2.65 and 1 at 2.92 Å), 2 Mn at 2.66 Å and 7 Pt (1 at 2.75, 2 at 2.80 and 4 at 2.83 Å) [cuboctahedron]", "Pt2": "4 Mn at 2.73 Å, 4 Zn at 2.73 Å and 4 Pt (2 at 2.75 and 2 at 2.80 Å) [cuboctahedron]", "Pt3": "2 Zn at 2.65 Å, 3 Mn (2 at 2.66 and 1 at 2.93 Å) and 7 Pt (1 at 2.75, 2 at 2.80 and 4 at 2.83 Å) [cuboctahedron]", "Zn": "9 Pt (4 at 2.65, 4 at 2.73 and 1 at 2.92 Å) and 3 Mn (2 at 2.80 and 1 at 2.90 Å) [cuboctahedron]"}, "lowest_mixture_of_other_formulas": [{"formula": "Mn3Pt5", "space_group": "Cmmm", "share_of_atoms": 0.4, "formation_energy_eV_per_atom": -0.642, "structure_is_by_analogy": true}, {"formula": "PtZn", "space_group": "P4/mmm", "share_of_atoms": 0.4, "formation_energy_eV_per_atom": -0.632, "structure_is_from": "the Materials Project"}, {"formula": "MnPt3", "space_group": "Pm-3m", "share_of_atoms": 0.2, "formation_energy_eV_per_atom": -0.515, "structure_is_from": "the Materials Project"}], "energy_above_that_mixture_meV_per_atom": 74}, "notes_on_the_results": {"notes": ["In its magnetic order, a distortion strains the crystal by up to 0.2%, which is averaged out in the structure that is given."]}, "run_times": {"relaxation_and_ground_state": ["The learned potential PET-OMat, first guess at the structure, which DFT may not use (10 atoms): 7 s on 4 vCPUs (Intel Xeon).", "Our DFT code, r²SCAN single point (10 atoms, 60 k-points, spin-polarised): 33 s on 4 vCPUs (Intel Xeon).", "Our DFT code, r²SCAN single point, 14 runs (spin-polarised): from 9 s (10 atoms, 336 k-points, light settings) to 2.7 min (20 atoms, 336 k-points) on 16 vCPUs, summing to 7.0 min.", "Our DFT code, r²SCAN relaxation, 5 runs (spin-polarised): from 24 s (10 atoms, 675 k-points, 4 steps) to 93 s (20 atoms, 140 k-points, 6 steps) on 16 vCPUs, summing to 5.3 min.", "Our DFT code, r²SCAN single point with band energies (20 atoms, 336 k-points, bands at 427 k-points, spin-polarised): 83 s on 16 vCPUs (AMD EPYC).", "Our DFT code, r²SCAN single point with density of states (20 atoms, 72 k-points, 576-point k-mesh for the density of states, spin-polarised): 38 s on 16 vCPUs (AMD EPYC).", "Our DFT code, r²SCAN+SOC single point with density of states (20 atoms, 72 k-points, 576-point k-mesh for the density of states): 4.2 min on 16 vCPUs (AMD EPYC).", "Together these used 5.0 vCPU-hours."]}}